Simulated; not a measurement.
{"formula": "NiGeO3", "space_group": "Pmma", "property": "electronic permittivity and Born charges", "method": {"name": "HSE06 perturbation theory, with the ions held, on the structure from r²SCAN+U (U = 2.4 eV on Ni), in its magnetic order", "program": "dft", "known_error": "In our tests of HSE06 on 15 magnetic insulators, beside four in which it gave no value or didn't finish, the electronic permittivity was typically 6% from the measured one, and no crystal's mean error was much over 10%, except in two compounds of Eu, whose values were 20 and 51% too high."}, "notes": ["The indices and the reflectance, at normal incidence, hold well below the gap and above the vibrations, and the polarisability is by Clausius and Mossotti's relation. A single permittivity is a mean over directions, and the single index and the reflectance follow from the mean electronic permittivity. The principal indices are listed lowest first, and the birefringence is their spread.", "Tensors have x along a and y in the plane of a and b, and a Born tensor is that of the atom at its site's listed position, with a row for each direction of the field. An element's sites are numbered in the structure's order.", "The remaining notes are on the crystal's structure and ground state.", "In our tests on oxides of divalent Mn or Ni, the gap in r²SCAN with a U was mostly too narrow, by up to 1.8 eV.", "r²SCAN+U can choose the wrong magnetic order, or give one to a crystal that really has none."], "caution": "Some of these results are doubtful; see the notes after them.", "values": {"electronic_permittivity": 3.72, "refractive_index": 1.93, "principal_refractive_indices": [1.899, 1.92, 1.967], "birefringence": 0.068, "reflectance_below_the_gap": 0.101, "electronic_polarisability_Å3_per_formula_unit": 6.28, "electronic_permittivity_tensor": [[3.61, 0, 0], [0, 3.87, 0], [0, 0, 3.69]], "born_charges_e": [{"site": "Ni", "mean": 2.14, "tensor": [[1.82, 0, 0.2], [0, 2.33, 0], [-0.23, 0, 2.28]]}, {"site": "Ge", "mean": 3.49, "tensor": [[3.71, 0, 0], [0, 3.66, 0], [0, 0, 3.1]]}, {"site": "O1", "mean": -2.01, "tensor": [[-1.67, 0, 0], [0, -2.5, 0], [0, 0, -1.87]]}, {"site": "O2", "mean": -1.81, "tensor": [[-1.93, 0, -0.59], [0, -1.74, 0], [-0.29, 0, -1.76]]}]}, "structure": {"cell": {"a": 7.802, "b": 3.007, "c": 4.713}, "sites": [["Ni", "2a", 0, 0, 0], ["Ge", "2f", 0.25, 0.5, 0.4694], ["O", "2e", 0.25, 0, 0.6889], ["O", "4j", 0.0751, 0.5, 0.2424]], "relaxed_in": "r²SCAN+U (U = 2.4 eV on Ni)", "starting_structure": "a calculated one from the Open Quantum Materials Database"}, "ground_state": {"method": "r²SCAN+U", "program": "dft", "energy_above_hull_meV_per_atom": 118, "magnetic_order": "antiferromagnetic"}, "notes_on_the_results": {"notes": ["Those differ slightly, which adds to the error of any difference between the runs, and can by itself fail a check.", "The field's k-mesh was a little too coarse. So HSE06's response is corrected by half of the change that PBEsol+U shows from that mesh to a converged one, since HSE06's electronic permittivity changed by about that share in our tests. Uncorrected, the mean electronic permittivity is 3.70.", "The structure's stability wasn't tested in HSE06. In r²SCAN+U a vibration at Γ is imaginary, at 59i cm⁻¹.", "The remaining notes are on the crystal's structure and ground state.", "Another structure of this formula, one built by analogy with a form of MnGeO₃, in space group R-3, lies 92 meV per atom below the crystal."]}, "run_times": {"this_property": ["HSE06 single point (20 atoms, 24 k-points, spin-polarised): 28 s on 16 vCPUs (AMD EPYC).", "HSE06 DFPT permittivity and Born charges with their ground state (20 atoms, 24 k-points, spin-polarised): 21 min on 32 vCPUs (AMD EPYC).", "PBEsol+U single point, 2 runs (20 atoms, spin-polarised): 10 s (48 k-points) and 25 s (180 k-points) on 4 vCPUs (AMD EPYC).", "PBEsol+U single point with band energies, 2 runs (20 atoms, 180 k-points, spin-polarised): 10 s (bands at 8 k-points) and 16 s (bands at 63 k-points) on 16 vCPUs (AMD EPYC).", "PBEsol+U DFPT permittivity and Born charges with their ground state (20 atoms, 24 k-points, spin-polarised): 81 s on 16 vCPUs (AMD EPYC).", "PBEsol+U DFPT permittivity and Born charges with their ground state (20 atoms, 72 k-points, further k-points of its own for the field's response, spin-polarised): 54 s on 16 vCPUs (AMD EPYC).", "Together these used 12 vCPU-hours."]}}